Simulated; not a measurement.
{"formula": "Pd12Bi3Te", "space_group": "P4/mmm", "property": "relaxed structure and formation energy", "method": {"name": "r²SCAN", "program": "dft", "known_error": "On compounds other than oxides and halides in our tests, it missed measured formation enthalpies by 0.06 eV per atom and volumes by 1.6% on average. Its competing phases and elements may have used any of our builds. Put on one zero, their energies agreed within 0.13 meV per atom in nine of ten, but about one magnetic run in fifty ended in another state."}, "notes": ["A learned potential took the relaxation's first steps, and DFT finished it. No distortion of lower symmetry was looked for, except any that an order of spins or orbitals brings, so the crystal may be unstable against one.", "The hull is built from a list of measured and predicted phases of these elements, in the same method. Most of those were relaxed by a learned potential and then loosely by DFT, which in a few left the potential's cell as it was.", "In our tests the cohesive energies of 22 transition metals missed by 0.4 eV per atom on average, and a compound carries its elements' errors in proportion.", "Without spin–orbit coupling, which lowers free atoms of Tl, Pb, Bi and Po, the cohesive energy is too high.", "The states at the Fermi level are averaged over about 0.1 eV.", "A label such as Pd1 counts that element's sites, in the structure's order.", "The formation energy is relative to fcc Pd (ferromagnetic in r²SCAN, unlike the real metal; the moments lower that metal by about 10 meV per Pd atom), rhombohedral Bi and trigonal Te.", "Our list of phases has no other structure of this formula, so none was compared."], "values": {"formation_energy_eV_per_atom": -0.197, "energy_above_hull_meV_per_atom": 54, "cohesive_energy_eV_per_atom": 3.84, "band_gap_eV": 0.0, "states_at_fermi_level_per_eV_per_atom": 0.75, "unenhanced_sommerfeld_coefficient_mJ_per_K2_per_mol_of_atoms": 1.76, "density_g_per_cm3": 12.27, "volume_Å3_per_atom": 17.19, "magnetic_order": "none", "formation_energy_with_spin_orbit_eV_per_atom": -0.154, "band_gap_with_spin_orbit_eV": 0.0, "states_at_fermi_level_with_spin_orbit_per_eV_per_atom": 0.72, "dimensions_of_bonding": 3, "is_polar": false, "nearest_neighbours_Å": {"Pd–Bi": 2.84, "Pd–Pd": 2.86, "Pd–Te": 2.88}, "neighbours": {"Pd1 and Pd3": "4 Bi at 2.88 Å and 8 Pd at 2.86 to 2.94 Å [cuboctahedron]", "Pd2": "4 Te at 2.88 Å and 8 Pd at 2.93 Å", "Pd4": "8 Pd (2 at 2.86, 4 at 2.88 and 2 at 2.90 Å) and 4 Bi (2 at 2.90 and 2 at 2.97 Å) [cuboctahedron]", "Pd5": "2 Bi at 2.84 Å, 8 Pd (4 at 2.88, 2 at 2.93 and 2 at 2.94 Å) and 2 Te at 2.93 Å", "Bi1 and Bi2": "12 Pd at 2.84 to 2.97 Å [cuboctahedron]", "Te": "12 Pd (4 at 2.88 and 8 at 2.93 Å) [TePd₁₂ cuboctahedron]"}, "lowest_mixture_of_other_formulas": [{"formula": "Pd3Bi", "space_group": "Pmma", "share_of_atoms": 0.562, "formation_energy_eV_per_atom": -0.239, "structure_is_from": "the Materials Project"}, {"formula": "Pd5Bi", "space_group": "C2/m", "share_of_atoms": 0.281, "formation_energy_eV_per_atom": -0.195, "structure_is_from": "Alexandria"}, {"formula": "Pd3Te2", "space_group": "R32", "share_of_atoms": 0.156, "formation_energy_eV_per_atom": -0.398, "structure_is_from": "OQMD"}], "energy_above_that_mixture_meV_per_atom": 54}, "structure": {"cell": {"a": 4.07, "c": 16.601}, "sites": [["Pd", "1a", 0, 0, 0], ["Pd", "1b", 0, 0, 0.5], ["Pd", "2g", 0, 0, 0.2452], ["Pd", "4i", 0, 0.5, 0.1241], ["Pd", "4i", 0, 0.5, 0.3734], ["Bi", "1c", 0.5, 0.5, 0], ["Bi", "2h", 0.5, 0.5, 0.2541], ["Te", "1d", 0.5, 0.5, 0.5]], "relaxed_in": "r²SCAN", "before_relaxation": {"source": "a calculated one from the Alexandria database", "space_group": "P4/mmm", "cell": {"a": 4.121, "c": 16.585}, "sites": [["Pd", "1a", 0, 0, 0], ["Pd", "1b", 0, 0, 0.5], ["Pd", "2g", 0, 0, 0.2484], ["Pd", "4i", 0, 0.5, 0.125], ["Pd", "4i", 0, 0.5, 0.3757], ["Bi", "1c", 0.5, 0.5, 0], ["Bi", "2h", 0.5, 0.5, 0.2537], ["Te", "1d", 0.5, 0.5, 0.5]]}}, "notes_on_the_results": {"notes": ["The values with spin–orbit coupling rest on a further run, with no atom moved. All the others leave it out. In our tests on four compounds of Pb, formation energies lay 0.12 eV per atom below measured enthalpies on average without the coupling, and 0.03 below with it. The coupling's change in the states at the Fermi level is only rough, above all near a band's edge, since its tetrahedra aren't corrected for the bands' curvature.", "Through its 4 Te, Pd2 shares edges with 12 Pd, and corners with 20 Pd (Pd–Te–Pd 119 to 180°). Through its 2 Te, Pd5 shares edges with 3 Pd, and corners with 16 Pd (Pd–Te–Pd 59 to 180°). That count leaves out Bi.", "No lower state came from starting with parallel spins."]}, "run_times": {"relaxation_and_ground_state": ["The learned potential PET-MAD, first guess at the structure, which DFT may not use (16 atoms): 14 s on 4 vCPUs (AMD EPYC).", "r²SCAN single point, 4 runs (16 atoms): from 23 s (144 k-points, light settings) to 53 s (144 k-points, spin-polarised, light settings) on 4 vCPUs (Intel Xeon), summing to 2.6 min.", "r²SCAN single point (16 atoms, 768 k-points): 15 s on 16 vCPUs (AMD EPYC).", "r²SCAN relaxation (16 atoms, 243 k-points, 6 steps): 13 s on 16 vCPUs (Intel Xeon).", "r²SCAN single point with band energies (16 atoms, 196 k-points, bands at 103 k-points): 30 s on 16 vCPUs (Intel Xeon).", "r²SCAN single point with density of states (16 atoms, 98 k-points, 784-point k-mesh for the density of states): 11 s on 16 vCPUs (AMD EPYC).", "r²SCAN+SOC single point with density of states (16 atoms, 98 k-points, 784-point k-mesh for the density of states): 53 s on 16 vCPUs (Intel Xeon).", "Together these used 44 vCPU-minutes."]}}